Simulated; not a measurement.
{"material": "amorphous Ta₃₁Te₆₉ oxide", "nominal_atomic_percent": {"O": 68.3, "Ta": 9.83, "Te": 21.87}, "how_its_cells_were_made": "The learned potential PET-MAD-S 1.6 cooled 6 melts of about 101 atoms (starting temperature 3700 to 4400 K) at 81 to 96 K/ps, with its pressure corrected to DFT's, to 45% of their starting temperature, and then to 300 K in a few ps. VASP, in r²SCAN+rVV10 without spin, then relaxed each glass's atoms and volume at 0 K. Springs kept the hot anions from pairing. So fast a quench leaves more disorder than a real glass has, and the composition may really crystallise or unmix.", "cell": "Number 4 of 6. One cell's values scatter about the glass's.", "atoms_in_the_cell": {"O": 69, "Ta": 10, "Te": 22}, "structure": {"method": "A learned potential's quench, last relaxed in r²SCAN+rVV10 by our DFT code.", "cubic_cell_side_angstrom": 11.578, "positions_angstrom": {"O": [[0.4, 9.7, 8.06], [5.02, 11.38, 5.51], [0.07, 5.24, 2.65], [11.43, 8.01, 5.48], [3.77, 2.54, 5.92], [2.24, 10.71, 5.97], [6.51, 0.45, 10.42], [8.9, 7.18, 6.03], [3.57, 7.81, 1.27], [8.9, 2.79, 2.86], [7.9, 10.65, 2.43], [10.97, 5.21, 9.72], [4.74, 4.94, 9.58], [5.77, 9.62, 0.58], [3.59, 0.71, 3.76], [6.49, 2.17, 6.09], [4.33, 2.32, 9.14], [10.0, 0.64, 1.7], [7.87, 11.39, 7.06], [4.92, 8.83, 9.14], [6.39, 6.56, 3.92], [10.88, 5.58, 5.17], [9.93, 4.93, 7.36], [0.14, 11.19, 11.37], [1.29, 5.7, 0.01], [7.17, 3.66, 1.15], [7.49, 9.8, 9.44], [1.43, 3.32, 1.29], [0.94, 0.87, 2.56], [1.94, 3.04, 3.95], [7.68, 7.93, 1.38], [4.18, 5.79, 6.11], [9.99, 9.5, 1.1], [9.3, 0.21, 10.16], [8.99, 0.59, 4.59], [4.94, 3.35, 3.69], [7.45, 4.35, 8.51], [5.2, 11.49, 8.27], [3.33, 10.79, 1.09], [10.04, 7.53, 3.12], [4.98, 9.89, 3.21], [2.05, 4.33, 9.2], [2.37, 9.67, 3.33], [7.81, 8.73, 4.24], [2.92, 6.93, 9.67], [9.5, 2.75, 9.71], [11.4, 2.99, 5.64], [5.36, 5.49, 1.89], [7.68, 1.16, 0.84], [1.17, 7.58, 2.43], [6.5, 1.25, 3.47], [5.92, 6.62, 8.11], [9.16, 2.32, 6.91], [2.34, 1.78, 10.51], [0.46, 7.86, 10.2], [3.94, 8.54, 5.41], [11.17, 11.45, 6.03], [11.47, 0.71, 8.78], [1.57, 1.65, 6.81], [8.45, 5.47, 2.44], [7.07, 5.35, 6.04], [4.94, 2.2, 0.32], [2.52, 11.37, 8.62], [10.28, 10.07, 3.68], [0.7, 6.47, 7.78], [1.84, 6.39, 4.79], [8.63, 5.07, 11.04], [5.67, 7.05, 11.29], [9.97, 7.86, 8.3]], "Ta": [[0.04, 6.9, 3.83], [8.77, 8.9, 2.53], [4.75, 6.93, 9.66], [5.07, 1.69, 4.81], [3.62, 10.34, 4.72], [10.69, 6.84, 6.75], [8.27, 0.98, 2.85], [1.1, 6.03, 9.6], [9.22, 4.5, 9.38], [1.08, 11.46, 7.31]], "Te": [[7.85, 10.87, 11.08], [9.08, 4.16, 1.35], [6.43, 4.61, 3.15], [10.87, 9.08, 9.43], [5.12, 11.0, 1.71], [6.66, 2.36, 11.26], [2.44, 1.9, 2.43], [1.93, 3.24, 5.88], [3.66, 6.77, 4.64], [5.9, 4.83, 7.44], [9.77, 3.83, 5.71], [7.11, 7.39, 5.51], [11.27, 10.87, 1.72], [9.65, 10.59, 5.4], [5.69, 7.65, 1.52], [10.95, 1.2, 10.47], [7.55, 1.57, 7.56], [6.12, 9.89, 8.07], [1.72, 5.14, 1.73], [3.74, 0.54, 9.82], [2.2, 9.06, 1.53], [3.36, 3.55, 10.36]]}}, "density": {"method": "The volume that VASP's r²SCAN+rVV10 gave after the learned potential's quench.", "known_error": "It was 4% from the measured density (root mean square) in 45 oxide glasses and dense films.", "g_per_cm3": 6.12}, "thermal_conductivity": {"method": "Calculated by the harmonic theory of Allen and Feldman, in r²SCAN+rVV10 without spin, by our plane-wave PAW DFT code. That relaxed the cell's atoms again at its volume, to 0.003 eV/Å, and found its force constants by perturbation theory, at 500 eV and Γ. They were interpolated to 4×4×4 wavevectors, with the long-ranged forces of the Born charges. A mode's diffusivity sums its couplings to the others by the heat flux, and we gave that sum's delta function a Gaussian's standard deviation of 0.95 meV, which is four spacings of the lower half of the modes. The modes have Bose–Einstein statistics, and the structure is frozen at every temperature. Anharmonicity, the long free paths of sound waves, any electrons' heat and a film's interfaces are left out.", "known_error": "It usually reads low, and it failed its check on films. For about 55 bulk oxide glasses at room temperature, it gave a median 0.8 of the measured value, and 0.65 to 1.1 for eight in ten. About a quarter of those were measured as diffusivities, which we multiplied by our own heat capacities. For 19 oxide and nitride films the median was 0.8 too, but that range was 0.5 to 1.6, and it predicted the changes between one laboratory's films no better than assuming none. In–Zn and In–Ga–Zn oxides read 0.45 to 0.75, and no oxide of Hf or Zr could be checked. Other temperatures are nearly unchecked, and the cold values can be much lower still, as Si₃N₄'s was at 100 K.", "at_300_k_w_per_m_k": 0.613, "along_x_y_and_z_at_300_k_w_per_m_k": [0.664, 0.64, 0.534], "by_temperature_w_per_m_k": {"100 K": 0.345, "150 K": 0.45, "200 K": 0.523, "250 K": 0.575, "300 K": 0.613, "400 K": 0.661, "500 K": 0.689, "600 K": 0.706}}, "dielectric_response": {"method": "Perturbation theory in r²SCAN+rVV10 by our DFT code, on a shifted 2×2×2 mesh, with the ions' part from the harmonic modes at Γ. One soft mode can dominate that part in a cell.", "known_error": "These weren't themselves checked against measurements. In 356 oxide cells both constants were a median 2% above those of a method in VASP, whose static constant erred by about 25% against measured oxides. That one was 1.6 to 1.8 times too high for five of nine films with much La or Zr, and only 0.4 to 0.6 of the four highest measured constants, those of Nb₂O₅, SrTa₂O₆, LaLuO₃ and a bismuth borate.", "electronic_dielectric_constant": 4.55, "static_dielectric_constant": 31.8, "mean_born_charges_e": {"O": -2.42, "Ta": 6.88, "Te": 4.47}}, "run_times": ["r²SCAN+rVV10 relaxation, perturbation theory with a field and Allen–Feldman sums in our DFT code (101 atoms): 798 s on 16 vCPUs (AMD EPYC)."]}